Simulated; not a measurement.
{"formula": "Zr6VSb2", "space_group": "P-62m", "property": "relaxed structure and formation energy", "method": {"name": "r²SCAN", "program": "dft", "known_error": "On magnetic metals in our tests, it missed measured formation enthalpies by 0.08 eV per atom and volumes by 2% on average. Its competing phases and elements may have used any of our builds. Put on one zero, their energies agreed within 0.13 meV per atom in nine of ten, but about one magnetic run in fifty ended in another state."}, "notes": ["A learned potential took the relaxation's first steps, and DFT finished it. No distortion of lower symmetry was looked for, except any that an order of spins or orbitals brings, so the crystal may be unstable against one.", "The values with spin–orbit coupling rest on a further run, with no atom moved and the spins started along c. All the others leave it out.", "The hull is built from a list of measured and predicted phases of these elements, in the same method. Most of those were relaxed by a learned potential and then loosely by DFT, which in a few left the potential's cell as it was.", "In our tests the cohesive energies of 22 transition metals missed by 0.4 eV per atom on average, and a compound carries its elements' errors in proportion.", "The states at the Fermi level are averaged over about 0.1 eV.", "A label such as Zr1 counts that element's sites, in the structure's order.", "The formation energy is relative to ω-Zr (lower in r²SCAN than its usual form), bcc V and rhombohedral Sb.", "Our list of phases has no other structure of this formula, so none was compared.", "r²SCAN can give a metal moments that are too large, or that the real one lacks, and can choose the wrong order."], "caution": "Some of these results are doubtful; see the notes after them.", "structure": {"cell": {"a": 7.779, "c": 3.777}, "sites": [["Zr", "3f", 0.4016, 0, 0], ["Zr", "3g", 0.7561, 0, 0.5], ["V", "1a", 0, 0, 0], ["Sb", "2d", "1/3", "2/3", 0.5]], "relaxed_in": "r²SCAN", "before_relaxation": {"source": "a calculated one from the Alexandria database", "space_group": "P-62m", "cell": {"a": 7.799, "c": 3.754}, "sites": [["Zr", "3f", 0.4007, 0, 0], ["Zr", "3g", 0.7566, 0, 0.5], ["V", "1a", 0, 0, 0], ["Sb", "2d", "1/3", "2/3", 0.5]]}}, "values": {"formation_energy_eV_per_atom": -0.495, "energy_above_hull_meV_per_atom": 18, "cohesive_energy_eV_per_atom": 5.37, "band_gap_eV": 0.0, "states_at_fermi_level_per_eV_per_atom": 0.76, "unenhanced_sommerfeld_coefficient_mJ_per_K2_per_mol_of_atoms": 1.8, "density_g_per_cm3": 7.06, "volume_Å3_per_atom": 22.0, "magnetic_order": "antiferromagnetic", "kind_of_order_is_decided_in_this_method": true, "net_moment_μB_per_formula_unit": 0.0, "formation_energy_with_spin_orbit_eV_per_atom": -0.495, "band_gap_with_spin_orbit_eV": 0.0, "states_at_fermi_level_with_spin_orbit_per_eV_per_atom": 0.76, "dimensions_of_bonding": 3, "is_polar": false, "nearest_neighbours_Å": {"Zr–V": 2.68, "Zr–Sb": 3.0}, "neighbours": {"Zr1": "4 Sb at 3.03 Å, 1 V at 3.12 Å and 8 Zr (4 at 3.32, 2 at 3.34 and 2 at 3.78 Å)", "Zr2": "2 V at 2.68 Å (90° apart), 2 Sb at 3.00 Å and 10 Zr (8 at 3.29 to 3.34 and 2 at 3.78 Å)", "V": "9 Zr (6 at 2.68 and 3 at 3.12 Å)", "Sb": "9 Zr (3 at 3.00 and 6 at 3.03 Å)"}, "shortest_distances_of_other_pairs_Å": {"V–V": 3.78, "Sb–Sb": 3.78}, "lowest_mixture_of_other_formulas": [{"formula": "Zr3Sb", "space_group": "I-4", "share_of_atoms": 0.889, "formation_energy_eV_per_atom": -0.577, "structure_is_from": "the Materials Project"}, {"formula": "V", "share_of_atoms": 0.111}], "energy_above_that_mixture_meV_per_atom": 18}, "notes_on_the_results": {"notes": ["The relaxed crystal is itself among the listed phases, one from Alexandria.", "In its magnetic order, a distortion strains the crystal by up to 0.5% and shifts atoms by up to 0.05 Å, which is averaged out in the structure that is given."]}, "run_times": {"relaxation_and_ground_state": ["The learned potential PET-OMat, first guess at the structure, which DFT may not use (9 atoms): 9 s on 4 vCPUs (AMD EPYC).", "r²SCAN single point, 8 runs (9 atoms): from 12 s (275 k-points, light settings) to 71 s (637 k-points, spin-polarised) on 4 vCPUs (AMD EPYC), summing to 5.1 min.", "r²SCAN single point, 7 runs (spin-polarised): from 21 s (18 atoms, 150 k-points, light settings) to 2.0 min (36 atoms, 144 k-points, light settings) on 16 vCPUs (AMD EPYC), summing to 6.9 min.", "r²SCAN relaxation, 2 runs (spin-polarised): 23 s (9 atoms, 250 k-points, 5 steps) and 1.7 min (18 atoms, 5×5×5 k-mesh, 7 steps) on 16 vCPUs (AMD EPYC).", "r²SCAN single point with band energies (18 atoms, 512 k-points, bands at 102 k-points, spin-polarised): 2.8 min on 16 vCPUs (AMD EPYC).", "r²SCAN single point with density of states (18 atoms, 4×4×4 k-mesh, 8×8×8 k-mesh for the density of states, spin-polarised): 55 s on 16 vCPUs (AMD EPYC).", "r²SCAN+SOC single point with density of states (18 atoms, 4×4×4 k-mesh, 8×8×8 k-mesh for the density of states): 1.9 min on 16 vCPUs (AMD EPYC).", "Together these used 4.2 vCPU-hours."]}}